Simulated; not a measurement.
{"property": "binding of a point defect to a dislocation", "host": "ZnS", "host_structure": "zinc-blende", "dislocation": "30° Shockley partial", "burgers_vector": "1/6⟨112⟩, 2.20 Å long", "line": "⟨110⟩", "glide_plane": "{111}", "core": "S core", "form": "glide set, unreconstructed", "defect": "interstitial Ag", "series": ["Interstitials at the 30° Shockley partial (S core) in ZnS, by defect", "Interstitial Ag at the dislocations of ZnS, by dislocation"], "definition": "The defect's energy in the perfect crystal less that at its best place found at the core, each over the same cell without it, so that a positive value means attraction. The defect is defined by the atoms added and removed, and may take any shape. The main value has the Fermi level at the middle of each method's own gap, and on each side the charge that HSE06 makes stable there, among those found. The cores' own bands keep their filling.", "cell": "A periodic cell of 576 atoms, 15.2 Å long along the line, has two straight dislocations of opposite sign, joined by a ribbon of intrinsic stacking fault. Each lies 18 Å from the nearest other, and the cell was strained to cancel its mean stress, except along the line. The two cores are chemically unlike, and can carry opposite charges, which shifts each one's electrostatic potential. One dislocation takes the defect.", "method": "Plane-wave PAW DFT in our DFT code, at 0 K, with no vibrations or spin–orbit coupling. Every run has a cutoff of 330 eV (the middle of its fade, and below the program's default for many elements) and Gaussian smearing of 0.01 eV. r²SCAN relaxed the structures, at its own lattice. The values in HSE06 and a dielectric-dependent r²SCAN hybrid (18.4% exact exchange, which is 1/ε∞ in r²SCAN) are single points on those. Each supercell's energy follows our DFT code's search for lower electronic states, magnetic ones included. The reference is a perfect supercell of 576 atoms with the same length along the line. Forces are under 0.02 eV/Å, at the k-point (¼, ¼, ¼). Charged cells have Kumagai and Oba's correction, with r²SCAN's static permittivity (a mean of 8.5), and the two cells are aligned by the potential at the atoms farthest from the cores. A charge counts only where our own test finds its carriers bound to the defect, and not spread through the cell or along a core. A carrier that only a hybrid's own relaxation would trap is missed.", "search": "At the core the learned potential PET-MAD made 96 relaxations, from unlike hollows and other places and from random leaps. At each charge of the main search another learned potential relaxed 76 starts. In 152 more in all, the interstitial had changed places with a near atom. DFT relaxed 13 structures: the lowest of those, and at other charges its own lowest. The perfect crystal was searched likewise, with 15 in DFT.", "known_errors": "This kind of calculation missed its small check against measurements. In Si, r²SCAN binds neutral O 44% and neutral B 90% more strongly than measured, and neutral Au 53% more weakly, though measurements average over sites. A weaker check of sites, mostly against images of nitride alloys, passed with 9 of 10: in eight cases in GaN, AlN and diamond (four from one experiment) r²SCAN puts the solute on the observed side of the core, as its size alone would, and in GaN it picks the dislocation that gathers more Al, but not the one that gathers more Mg. Binding energies in other hosts, and the charge levels, are unchecked. In 15 repeats, a cell with 1.8 times the atoms changed r²SCAN's binding by 0.025 eV (3%) on average, and by up to 0.08 eV (20%) for a charged dopant in GaAs. In 5, a longer line changed it by 0.016 eV (1%) on average. In 29 random cases, two searches from different seeds, one twice as wide and neither with exchanges of atoms, gave main values within 0.05 eV in 25. For a vacancy and an interstitial in SiC they differed by 0.6 and 0.7 eV (19 and 66%). In 6 cases the energy at some charge differed by over 0.1 eV, so the other charges and the levels are less sure. On 67 bindings in 14 semiconductors, r²SCAN in VASP differed by 0.024 eV (2%) on average, and at most by 0.18 eV (43%), for Cu in InP. That leaves out five in which VASP ended in another spin state, and those in which it gave no value. In 58 tests of r²SCAN, PBEsol and RPBE on small cells, these settings gave forces within 0.5% of those at 600 eV with the default cores.", "doubts": ["A charged defect's binding here includes the electrostatic potential of a charged line, which depends on the distance to the other core, and in a real crystal on its screening."], "charge": {"at_the_core": 1, "in_the_perfect_crystal": 1}, "binding_energy_eV": {"r²SCAN": 2.16, "HSE06": 2.22, "dielectric-dependent r²SCAN hybrid": 2.22}, "agreement": "All find attraction. They span 0.06 eV, or 3% of their mean size.", "by_charge": {"+3": {"r²SCAN at the core": "2 S + 2 Zn at 2.40–2.80 Å, 0.0 μB, but not stable while the clean core is neutral, so the core itself may hold these carriers", "r²SCAN in the perfect crystal": "leaves holes in a band"}, "+2": {"r²SCAN at the core": "2 S + 2 Zn at 2.38–2.80 Å, 1.0 μB, but not stable while the clean core is neutral, so the core itself may hold these carriers", "r²SCAN in the perfect crystal": "not calculated"}, "+1": {"r²SCAN at the core": "2 S + 2 Zn at 2.34–2.85 Å, 0.0 μB", "r²SCAN in the perfect crystal": "4 Zn + 6 S at 2.56–2.75 Å, 0.0 μB", "binding_eV": {"r²SCAN": 2.16, "HSE06": 2.22}}, "0": {"r²SCAN at the core": "changes the other dislocation's bonds, probably by passing carriers to it", "r²SCAN in the perfect crystal": "3 S + 2 Zn at 2.37–2.92 Å, 1.0 μB"}, "−1": {"r²SCAN at the core": "changes the other dislocation's bonds, probably by passing carriers to it", "r²SCAN in the perfect crystal": "3 S + 1 Zn at 2.38–2.52 Å, 0.0 μB"}, "−3": {"r²SCAN at the core": "not calculated", "r²SCAN in the perfect crystal": "leaves electrons in a band"}}, "charge_levels": {"about": "Transitions between the charges that count, in eV above the perfect crystal's valence edge, so with no shallow, hydrogen-like ones. HSE06 has only the charges that r²SCAN makes stable, or nearly so, in or near its gap, at the core or in the crystal. The core's are given only within the window in which the clean core stays neutral, as judged by the clean array's bands and by opening or forming a bond to trap two carriers, with like trials of one.", "r²SCAN": {"crystal's_gap": 2.71, "in_the_perfect_crystal": {"+1/−1": 2.66}, "window": [0.99, 2.47], "at_the_core": "none found", "binding_eV_with_the_Fermi_level_at_the_window's_ends": [2.16, 2.16]}, "HSE06": {"crystal's_gap": 3.38, "in_the_perfect_crystal": {"+1/−1": 3.23}, "window": [1.42, 3.14], "at_the_core": "none found", "binding_eV_with_the_Fermi_level_at_the_window's_ends": [2.22, 2.22]}}, "by_place": {"about": "r²SCAN's binding at each unlike place that it relaxed, with the charge +1 there and in the perfect crystal.", "columns": ["x from the core's middle (Å)", "y", "the clean site's volume (% over the crystal's)", "nearest atoms", "binding (eV)"], "rows": [[0.4, -0.2, 3.0, "2 S + 2 Zn at 2.34–2.85 Å", 2.16], [-2.8, 0.0, -0.7, "2 S + 1 Zn at 2.32–2.62 Å", 1.94], [-2.2, 1.1, 1.9, "4 S + 2 Zn at 2.41–3.00 Å", 1.85]]}, "structures_in_r²SCAN": {"about": "Of the main states. Atoms are given in Å from the guest, with z along the line, and at the core y normal to {111}. The crystal's nearest neighbours are 2.33 Å apart. An interstitial's clean site is the six nearest atoms of the clean cell. A Löwdin charge depends on its basis, and suits only a comparison of the two places.", "clean_core": {"period_ang": 3.81, "in_7.62_ang_of_line": {"rings_of_3_4_5_or_7_atoms": {}, "atoms_without_their_four_usual_neighbours": {"S bonded to 3 Zn": 2}}, "shortest_and_longest_bonds_ang": {"Zn–S": [2.24, 2.51]}, "least_and_greatest_bond_angle_deg": [86, 135]}, "at_the_core": {"ang_from_the_core's_middle": 0.4, "side": "level with its middle", "clean_site's_Voronoi_volume_percent_over_the_crystal's": 3.0, "electron's_potential_energy_at_the_clean_site_over_the_far_atoms'_eV": 0.99, "nearest_atoms": "2 S + 2 Zn at 2.34–2.85 Å", "host_atoms_that_moved_over_0.3_bonds": 1, "Lowdin_charge_e": 0.43, "moment_added_to_the_cell_muB": 0.0, "charge_correction_eV": 0.08, "atoms": ["Ag 0.00 0.00 0.00", "S 0.05 -0.07 2.34", "S -0.07 -0.08 -2.35", "Zn -2.10 0.88 -1.44", "Zn 2.11 0.85 1.71", "Zn 0.02 -2.35 -1.84", "Zn 2.05 0.81 -2.26", "S 3.15 0.06 -0.27", "S -3.15 0.10 0.54", "Zn 0.03 -2.37 2.14", "S 1.09 -3.09 0.13", "Zn -2.05 0.85 2.55", "S -1.72 3.17 -1.00", "S 1.75 3.13 1.24", "Zn -3.22 -2.24 0.40", "Zn 0.56 3.84 -0.73", "Zn 3.27 -2.28 -0.07", "S -2.18 -3.07 -1.53"]}, "in_the_perfect_crystal": {"nearest_atoms": "4 Zn + 6 S at 2.56–2.75 Å", "host_atoms_that_moved_over_0.3_bonds": 0, "Lowdin_charge_e": 0.56, "moment_added_to_the_cell_muB": 0.0, "charge_correction_eV": 0.08, "atoms": ["Ag 0.00 0.00 0.00", "Zn -2.41 -0.86 0.00", "Zn 1.22 -0.86 2.09", "Zn 0.01 2.57 0.00", "Zn 1.22 -0.86 -2.09", "S -2.23 1.58 0.00", "S 1.13 1.58 -1.94", "S -1.11 -1.59 -1.94", "S -1.11 -1.59 1.94", "S 1.13 1.58 1.93", "S 2.25 -1.59 0.00"]}}, "run_times": ["r²SCAN relaxation of the host alone in the dipole's cell, with a search for lower electronic states, in our DFT code (576 atoms): 43 s on one H100.", "a search of a defect's sites and shapes, with the learned potential PET-MAD, 2 runs (576 atoms): 311 to 532 s each on 16 vCPUs (AMD EPYC).", "r²SCAN relaxation of the defect in the dipole's cell, with a search for lower electronic states, in our DFT code, 13 runs (577 atoms): 48 to 201 s each on one H100.", "relaxations with a learned potential, and not DFT, 15 runs (577 atoms): 8 to 27 s each on one shared H100.", "r²SCAN relaxation of the host after the guest has left, in the dipole's cell, with a search for lower electronic states, in our DFT code, 6 runs (576 atoms): 44 to 66 s each on one H100.", "HSE06 single point of the defect in the dipole's cell, with a search for lower electronic states, in our DFT code, 3 runs (577 atoms): 95 to 114 s each on one H100.", "HSE06 single point of the host alone in the dipole's cell, with a search for lower electronic states, in our DFT code (576 atoms): 93 s on one H100.", "r²SCAN relaxation of carriers that the clean core traps, in the dipole's cell, with a search for lower electronic states, in our DFT code, 7 runs (576 atoms): 48 to 412 s each on one H100.", "HSE06 single point of carriers that the clean core traps, in the dipole's cell, with a search for lower electronic states, in our DFT code, 3 runs (576 atoms): 89 to 92 s each on one H100.", "dielectric-dependent r²SCAN hybrid single point of the defect in the dipole's cell, with a search for lower electronic states, in our DFT code (577 atoms): 147 s on one H100.", "dielectric-dependent r²SCAN hybrid single point of the host alone in the dipole's cell, with a search for lower electronic states, in our DFT code (576 atoms): 127 s on one H100.", "r²SCAN relaxation of the host alone in the perfect supercell, with a search for lower electronic states, in our DFT code (576 atoms): 36 s on one H100.", "r²SCAN relaxation of the defect in the perfect supercell, with a search for lower electronic states, in our DFT code, 15 runs (577 atoms): 52 to 105 s each on one H100.", "HSE06 single point of the defect in the perfect supercell, with a search for lower electronic states, in our DFT code, 3 runs (577 atoms): 94 to 104 s each on one H100.", "HSE06 single point of the host alone in the perfect supercell, with a search for lower electronic states, in our DFT code (576 atoms): 92 s on one H100.", "dielectric-dependent r²SCAN hybrid single point of the defect in the perfect supercell, with a search for lower electronic states, in our DFT code (577 atoms): 140 s on one H100.", "dielectric-dependent r²SCAN hybrid single point of the host alone in the perfect supercell, with a search for lower electronic states, in our DFT code (576 atoms): 130 s on one H100."]}